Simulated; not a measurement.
{"material": "monolayer SnO on Pt(100)", "family": "contacts to monolayer semiconductors", "design": {"channel": "SnO", "contact": "Pt", "face": "(100)"}, "system": "monolayer SnO on Pt(100)", "channel": "SnO", "contact": "Pt", "contact_structure": "fcc", "contact_face": "(100)", "method": "One unstrained sheet on a slab of the contact, relaxed in r²SCAN+rVV10 by our DFT code, with 0.1 eV of Gaussian smearing, from a structure that the learned potential PET-MAD had chosen and relaxed. The free sheet's HSE06 band edges, with spin–orbit shifts from r²SCAN in VASP, are placed by the electrostatic potential at the sheet's innermost atoms. The values are the cells' weighted mean.", "check_against_measurements": {"summary": "Against published spectra of 18 monolayers on clean conductors (such as those of Bruix et al.), hole barriers were 0.20 eV off (root mean square, and 0.64 at worst), and the change from one channel to another 0.13 eV off, while three monolayer transistors' electron barriers (Xing et al. and Liu et al.) were 0.16 to 0.63 eV under the calculated ones. The change from one contact to another is much less sure: in those spectra it was 0.23 eV off, no better than predicting no change (0.20), and in devices, mostly of thicker flakes that were calculated as one sheet, it was 0.34 eV off against 0.42, a gain that rests on one laboratory's series, with only 5 of 14 large calculated changes measured at half their size or more. One more measured contact gave no result, as its relaxation didn't settle. A later comparison, with one spectrum each of MoSSe, WSSe, PtTe₂, phosphorene, arsenene and PbI₂ (such as that of Sakano et al.), was worse: their hole barriers were 0.38 eV off (0.73 for phosphorene), and a change of channel 0.41 eV, against 0.73 for predicting none. Beyond those, only the dichalcogenides of Mo and W, PtSe₂, InSe and GaSe were compared. The other properties, the metallic compounds and most of the other contacts weren't.", "properties": {"electron barrier": {"bar": "missed, with an error of 0.23 eV in a change of contact in spectra, against 0.20 for predicting no change, though it met the bar in devices and, over all the spectra, for a change of channel", "least_change_taken_as_resolved": "0.45 eV"}, "hole barrier": {"bar": "missed, with an error of 0.23 eV in a change of contact in spectra, against 0.20 for predicting no change, though it met the bar in devices and, over all the spectra, for a change of channel", "least_change_taken_as_resolved": "0.45 eV"}}, "failed": {"a barrier's change between two contacts, against spectra": "an error in a change of 0.23 eV, against a bar of 0.40 and 0.20 for predicting no change, though it beat that against devices"}}, "limits": "This is an ideal, clean and static contact to an undoped sheet, unlike a metal that is evaporated straight onto one. The free sheet's edges are moved rigidly, which leaves out the contact's screening of the gap and the mixing of their states. Barriers read from transistors can be far lower. Only pure Fe, Co and Ni have spin, and no charge density wave is looked for. The sheet can shift one thin slab's work function by up to about 0.3 eV.", "caution": "Some of these results are doubtful; see the notes after them.", "definitions": "The electron barrier is the sheet's conduction edge less the Fermi level, and the hole barrier the Fermi level less its valence edge. The spacing is between the two facing planes of atoms. The work of separation parts the two without letting either relax.", "free_sheet": {"structure": "litharge type", "lattice_A": [3.755, 3.755], "ionisation_energy_eV": 6.131, "electron_affinity_eV": 2.143}, "values": {"electron_barrier_eV": 1.976, "hole_barrier_eV": 2.012, "work_function_of_slab_underside_eV": 5.796, "vacuum_level_change_on_adding_sheet_eV": -1.574, "rigid_work_of_separation_J_per_m2": 2.916, "spacing_between_outer_planes_A": 2.131}, "cells": [{"contact_thickness": "5 planes", "contact_strains": [0.0084, 0.0084], "area_A2": 70.5, "weight": 0.5, "values": {"electron_barrier_eV": 1.982, "hole_barrier_eV": 2.006, "work_function_of_slab_underside_eV": 5.79, "vacuum_level_change_on_adding_sheet_eV": -1.558, "rigid_work_of_separation_J_per_m2": 2.916, "spacing_between_outer_planes_A": 2.13}, "largest_force_eV_per_A": 0.009, "structure_from_learned_potential": {"cell_A": [[3.755, 7.51, 0.0], [-7.51, 3.755, 0.0], [0.0, 0.0, 26.328]], "symbols": ["Sn", "Sn", "O", "O", "Sn", "Sn", "O", "O", "Sn", "Sn", "O", "O", "Sn", "Sn", "O", "O", "Sn", "Sn", "O", "O", "Pt", "Pt", "Pt", "Pt", "Pt", "Pt", "Pt", "Pt", "Pt", "Pt", "Pt", "Pt", "Pt", "Pt", "Pt", "Pt", "Pt", "Pt", "Pt", "Pt", "Pt", "Pt", "Pt", "Pt", "Pt", "Pt", "Pt", "Pt", "Pt", "Pt", "Pt", "Pt", "Pt", "Pt", "Pt", "Pt", "Pt", "Pt", "Pt", "Pt", "Pt", "Pt", "Pt", "Pt", "Pt"], "positions_A": [[-2.531, 10.028, 19.328], [-0.684, 11.798, 17.014], [-2.512, 11.902, 18.102], [-0.625, 10.015, 18.198], [-2.512, 13.778, 19.279], [-0.532, 15.608, 17.016], [-2.515, 15.652, 18.099], [-0.638, 13.78, 18.102], [1.266, 6.259, 19.327], [3.02, 8.191, 17.013], [1.235, 8.135, 18.198], [3.121, 6.266, 18.116], [1.252, 10.043, 19.328], [3.162, 12.002, 17.016], [1.244, 11.901, 18.116], [3.123, 10.02, 18.102], [1.237, 13.757, 19.326], [3.122, 15.654, 16.856], [1.254, 15.664, 18.194], [3.112, 13.79, 18.196], [-2.528, 7.583, 14.923], [-0.073, 6.237, 14.923], [2.406, 5.056, 14.743], [-3.7, 5.1, 14.746], [-1.296, 3.659, 14.744], [1.253, 2.5, 14.785], [-4.938, 2.53, 14.92], [-2.481, 1.181, 14.922], [0.092, -0.051, 14.746], [-3.129, 9.387, 12.828], [-0.626, 8.136, 12.828], [1.877, 6.884, 12.828], [-4.381, 6.884, 12.828], [-1.877, 5.632, 12.828], [0.626, 4.381, 12.828], [-5.632, 4.381, 12.828], [-3.129, 3.129, 12.828], [-0.626, 1.877, 12.828], [0.0, 0.0, 10.856], [-5.006, 2.503, 10.856], [-2.503, 1.252, 10.856], [2.503, 5.006, 10.856], [-2.503, 7.51, 10.856], [0.0, 6.258, 10.856], [1.252, 2.503, 10.856], [-3.755, 5.006, 10.856], [-1.252, 3.755, 10.856], [-0.626, 1.877, 8.9], [-5.632, 4.381, 8.9], [-3.129, 3.129, 8.9], [1.877, 6.884, 8.9], [-3.129, 9.387, 8.9], [-0.626, 8.136, 8.9], [0.626, 4.381, 8.9], [-4.381, 6.884, 8.9], [-1.877, 5.632, 8.9], [-1.252, 3.755, 7.0], [1.252, 2.503, 7.0], [-3.755, 5.006, 7.0], [-2.503, 1.252, 7.0], [0.0, 0.0, 7.0], [-5.006, 2.503, 7.0], [0.0, 6.258, 7.0], [2.503, 5.006, 7.0], [-2.503, 7.51, 7.0]]}, "structure_after_dft": {"cell_A": [[3.755, 7.51, 0.0], [-7.51, 3.755, 0.0], [0.0, 0.0, 26.328]], "symbols": ["Sn", "Sn", "O", "O", "Sn", "Sn", "O", "O", "Sn", "Sn", "O", "O", "Sn", "Sn", "O", "O", "Sn", "Sn", "O", "O", "Pt", "Pt", "Pt", "Pt", "Pt", "Pt", "Pt", "Pt", "Pt", "Pt", "Pt", "Pt", "Pt", "Pt", "Pt", "Pt", "Pt", "Pt", "Pt", "Pt", "Pt", "Pt", "Pt", "Pt", "Pt", "Pt", "Pt", "Pt", "Pt", "Pt", "Pt", "Pt", "Pt", "Pt", "Pt", "Pt", "Pt", "Pt", "Pt", "Pt", "Pt", "Pt", "Pt", "Pt", "Pt"], "positions_A": [[-2.537, 10.015, 19.281], [-0.701, 11.799, 16.971], [-2.523, 11.905, 18.078], [-0.637, 10.021, 18.155], [-2.509, 13.777, 19.252], [-0.53, 15.585, 16.974], [-2.494, 15.649, 18.079], [-0.636, 13.762, 18.079], [1.277, 6.275, 19.28], [3.025, 8.214, 16.969], [1.244, 8.151, 18.153], [3.124, 6.267, 18.064], [1.239, 10.051, 19.28], [3.192, 11.999, 16.972], [1.248, 11.9, 18.064], [3.13, 10.036, 18.078], [1.254, 13.747, 19.281], [3.126, 15.65, 16.762], [1.249, 15.648, 18.156], [3.13, 13.78, 18.153], [-2.524, 7.544, 14.878], [-0.034, 6.24, 14.877], [2.423, 5.056, 14.72], [-3.703, 5.086, 14.721], [-1.3, 3.675, 14.722], [1.252, 2.502, 14.797], [-4.974, 2.525, 14.878], [-2.485, 1.219, 14.876], [0.079, -0.05, 14.722], [-3.129, 9.387, 12.804], [-0.626, 8.136, 12.804], [1.877, 6.884, 12.804], [-4.381, 6.884, 12.804], [-1.877, 5.632, 12.804], [0.626, 4.381, 12.804], [-5.632, 4.381, 12.804], [-3.129, 3.129, 12.804], [-0.626, 1.877, 12.804], [0.0, 0.0, 10.861], [-5.006, 2.503, 10.861], [-2.503, 1.252, 10.861], [2.503, 5.006, 10.861], [-2.503, 7.51, 10.861], [0.0, 6.258, 10.861], [1.252, 2.503, 10.861], [-3.755, 5.006, 10.861], [-1.252, 3.755, 10.861], [-0.626, 1.877, 8.948], [-5.632, 4.381, 8.948], [-3.129, 3.129, 8.948], [1.877, 6.884, 8.948], [-3.129, 9.387, 8.948], [-0.626, 8.136, 8.948], [0.626, 4.381, 8.948], [-4.381, 6.884, 8.948], [-1.877, 5.632, 8.948], [-1.252, 3.755, 7.064], [1.252, 2.503, 7.064], [-3.755, 5.006, 7.064], [-2.503, 1.252, 7.064], [0.0, 0.0, 7.064], [-5.006, 2.503, 7.064], [0.0, 6.258, 7.064], [2.503, 5.006, 7.064], [-2.503, 7.51, 7.064]]}}, {"contact_thickness": "6 planes", "contact_strains": [0.0084, 0.0084], "area_A2": 70.5, "weight": 0.5, "values": {"electron_barrier_eV": 1.97, "hole_barrier_eV": 2.019, "work_function_of_slab_underside_eV": 5.803, "vacuum_level_change_on_adding_sheet_eV": -1.59, "rigid_work_of_separation_J_per_m2": 2.916, "spacing_between_outer_planes_A": 2.132}, "largest_force_eV_per_A": 0.008, "structure_from_learned_potential": {"cell_A": [[3.755, 7.51, 0.0], [-7.51, 3.755, 0.0], [0.0, 0.0, 28.295]], "symbols": ["Sn", "Sn", "O", "O", "Sn", "Sn", "O", "O", "Sn", "Sn", "O", "O", "Sn", "Sn", "O", "O", "Sn", "Sn", "O", "O", "Pt", "Pt", "Pt", "Pt", "Pt", "Pt", "Pt", "Pt", "Pt", "Pt", "Pt", "Pt", "Pt", "Pt", "Pt", "Pt", "Pt", "Pt", "Pt", "Pt", "Pt", "Pt", "Pt", "Pt", "Pt", "Pt", "Pt", "Pt", "Pt", "Pt", "Pt", "Pt", "Pt", "Pt", "Pt", "Pt", "Pt", "Pt", "Pt", "Pt", "Pt", "Pt", "Pt", "Pt", "Pt", "Pt", "Pt", "Pt", "Pt", "Pt", "Pt", "Pt", "Pt", "Pt"], "positions_A": [[-6.276, 11.255, 21.293], [-4.39, 13.151, 18.823], [-6.259, 13.163, 20.161], [-4.402, 11.289, 20.162], [-6.289, 15.036, 21.294], [-4.442, 16.806, 18.979], [-6.269, 16.91, 20.068], [-4.382, 15.023, 20.164], [-2.516, 7.52, 21.246], [-0.537, 9.351, 18.983], [-2.52, 9.395, 20.068], [-0.64, 7.523, 20.07], [-2.494, 11.268, 21.293], [-0.738, 13.198, 18.98], [-2.525, 13.143, 20.162], [-0.639, 11.275, 20.085], [-2.507, 15.05, 21.294], [-0.597, 17.009, 18.983], [-2.513, 16.909, 20.084], [-0.636, 15.026, 20.07], [-2.501, 7.507, 16.756], [0.055, 6.351, 16.712], [2.46, 4.91, 16.711], [-3.664, 4.958, 16.712], [-1.184, 3.782, 16.887], [1.272, 2.432, 16.886], [-5.103, 2.553, 16.709], [-2.529, 1.325, 16.889], [-0.074, -0.021, 16.889], [-3.129, 9.387, 14.798], [-0.626, 8.136, 14.798], [1.877, 6.884, 14.798], [-4.381, 6.884, 14.798], [-1.877, 5.632, 14.798], [0.626, 4.381, 14.798], [-5.632, 4.381, 14.798], [-3.129, 3.129, 14.798], [-0.626, 1.877, 14.798], [0.0, 0.0, 12.821], [-5.006, 2.503, 12.821], [-2.503, 1.252, 12.821], [2.503, 5.006, 12.821], [-2.503, 7.51, 12.821], [0.0, 6.258, 12.821], [1.252, 2.503, 12.821], [-3.755, 5.006, 12.821], [-1.252, 3.755, 12.821], [-0.626, 1.877, 10.858], [-5.632, 4.381, 10.858], [-3.129, 3.129, 10.858], [1.877, 6.884, 10.858], [-3.129, 9.387, 10.858], [-0.626, 8.136, 10.858], [0.626, 4.381, 10.858], [-4.381, 6.884, 10.858], [-1.877, 5.632, 10.858], [-1.252, 3.755, 8.9], [1.252, 2.503, 8.9], [-3.755, 5.006, 8.9], [-2.503, 1.252, 8.9], [0.0, 0.0, 8.9], [-5.006, 2.503, 8.9], [0.0, 6.258, 8.9], [2.503, 5.006, 8.9], [-2.503, 7.51, 8.9], [-1.877, 5.632, 7.0], [0.626, 4.381, 7.0], [-4.381, 6.884, 7.0], [-3.129, 3.129, 7.0], [-0.626, 1.877, 7.0], [-5.632, 4.381, 7.0], [-0.626, 8.136, 7.0], [1.877, 6.884, 7.0], [-3.129, 9.387, 7.0]]}, "structure_after_dft": {"cell_A": [[3.755, 7.51, 0.0], [-7.51, 3.755, 0.0], [0.0, 0.0, 28.295]], "symbols": ["Sn", "Sn", "O", "O", "Sn", "Sn", "O", "O", "Sn", "Sn", "O", "O", "Sn", "Sn", "O", "O", "Sn", "Sn", "O", "O", "Pt", "Pt", "Pt", "Pt", "Pt", "Pt", "Pt", "Pt", "Pt", "Pt", "Pt", "Pt", "Pt", "Pt", "Pt", "Pt", "Pt", "Pt", "Pt", "Pt", "Pt", "Pt", "Pt", "Pt", "Pt", "Pt", "Pt", "Pt", "Pt", "Pt", "Pt", "Pt", "Pt", "Pt", "Pt", "Pt", "Pt", "Pt", "Pt", "Pt", "Pt", "Pt", "Pt", "Pt", "Pt", "Pt", "Pt", "Pt", "Pt", "Pt", "Pt", "Pt", "Pt", "Pt"], "positions_A": [[-6.26, 11.244, 21.238], [-4.385, 13.148, 18.722], [-6.265, 13.146, 20.114], [-4.382, 11.277, 20.111], [-6.295, 15.024, 21.238], [-4.457, 16.807, 18.927], [-6.282, 16.912, 20.031], [-4.395, 15.03, 20.112], [-2.512, 7.519, 21.206], [-0.532, 9.329, 18.93], [-2.496, 9.391, 20.033], [-0.64, 7.503, 20.032], [-2.48, 11.281, 21.237], [-0.732, 13.219, 18.925], [-2.513, 13.158, 20.11], [-0.634, 11.274, 20.018], [-2.517, 15.059, 21.237], [-0.568, 17.007, 18.928], [-2.51, 16.907, 20.018], [-0.628, 15.044, 20.031], [-2.503, 7.509, 16.75], [0.052, 6.34, 16.674], [2.455, 4.924, 16.674], [-3.674, 4.957, 16.675], [-1.217, 3.777, 16.835], [1.27, 2.468, 16.834], [-5.089, 2.553, 16.673], [-2.525, 1.289, 16.836], [-0.037, -0.018, 16.835], [-3.129, 9.387, 14.758], [-0.626, 8.136, 14.758], [1.877, 6.884, 14.758], [-4.381, 6.884, 14.758], [-1.877, 5.632, 14.758], [0.626, 4.381, 14.758], [-5.632, 4.381, 14.758], [-3.129, 3.129, 14.758], [-0.626, 1.877, 14.758], [0.0, 0.0, 12.81], [-5.006, 2.503, 12.81], [-2.503, 1.252, 12.81], [2.503, 5.006, 12.81], [-2.503, 7.51, 12.81], [0.0, 6.258, 12.81], [1.252, 2.503, 12.81], [-3.755, 5.006, 12.81], [-1.252, 3.755, 12.81], [-0.626, 1.877, 10.886], [-5.632, 4.381, 10.886], [-3.129, 3.129, 10.886], [1.877, 6.884, 10.886], [-3.129, 9.387, 10.886], [-0.626, 8.136, 10.886], [0.626, 4.381, 10.886], [-4.381, 6.884, 10.886], [-1.877, 5.632, 10.886], [-1.252, 3.755, 8.972], [1.252, 2.503, 8.972], [-3.755, 5.006, 8.972], [-2.503, 1.252, 8.972], [0.0, 0.0, 8.972], [-5.006, 2.503, 8.972], [0.0, 6.258, 8.972], [2.503, 5.006, 8.972], [-2.503, 7.51, 8.972], [-1.877, 5.632, 7.08], [0.626, 4.381, 7.08], [-4.381, 6.884, 7.08], [-3.129, 3.129, 7.08], [-0.626, 1.877, 7.08], [-5.632, 4.381, 7.08], [-0.626, 8.136, 7.08], [1.877, 6.884, 7.08], [-3.129, 9.387, 7.08]]}}], "notes_on_the_results": {"notes": ["the sheet is bound by over 2 J/m², so mixed states probably fill its gap, and the barriers only say where the free sheet's edges would lie"]}, "run_times": ["starting structure from the learned potential PET-MAD, 2 runs (65 to 74 atoms): 63 to 79 s each on 16 vCPUs (AMD EPYC).", "r²SCAN+rVV10 relaxation in our DFT code, 2 runs (65 to 74 atoms): 228 to 370 s each on 16 vCPUs (AMD EPYC, Intel Xeon).", "r²SCAN+rVV10 single point in our DFT code (65 atoms): 546 s on 16 vCPUs (Intel Xeon).", "r²SCAN+rVV10 single points on the whole and its two parts in our DFT code, 2 runs (65 to 74 atoms): 143 to 370 s each on 16 vCPUs (AMD EPYC, Intel Xeon).", "r²SCAN+rVV10 single point in our DFT code (74 atoms): 197 s on 60 vCPUs (AMD EPYC)."]}